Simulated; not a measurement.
{"formula": "Bi3SbTe6", "space_group": "R-3m", "property": "a dopant's or impurity's charge states, levels and formation energy", "of": {"defect": "interstitial Si"}, "series": ["Guests between the atoms in Bi3SbTe6 (R-3m)", "Si between the atoms in different crystals"], "results": {"r²SCAN+rVV10": {"method": {"name": "r²SCAN+rVV10 supercell at one k-point, searched from several starting structures in PBEsol, corrected for its size, and set against HSE06's band edges, with the energies of the states that are stable or nearly so from a larger supercell of 120 atoms at four k-points", "program": "VASP 6.6.1 for the supercells and the alignment of the band edges, and our DFT code for the host's permittivities, gap in HSE06 and competing phases, with our own scripts for the search, the relaxations and the size correction", "known_error": "As it's run here, against 10 measured levels of interstitials (all in Si or Ge), this method was 0.08 eV off on average, or 7% of the gap (18% at worst), where guessing mid-gap is 27% off. Any that it didn't find in the gap (2) count as at its edge. That passed our mark. For impurities of all sorts it missed our pass mark in Ge, since it lacked over a fifth of the levels and it often mistook the change from one guest to another: 29 levels were 24% of the gap off on average, and mostly too high. The tests of the method as it's run here weren't blind: the calculation, and our rules for which values count, were refined after results on those cases had been seen, though nothing was fitted to them. Formation energies were checked only for 8 interstitial 3d metals in Si, and were 0.43 eV (16%) from measured ones on average, and mostly too low.", "formation_energies": "They are VASP's, all lowered by 0.03 eV, which is our DFT code's difference from it on single points at a charge of +2, each with its own elements. That is because VASP's PAW files here are lighter."}, "values": {"host_band_gap_in_HSE06_eV": 0.7, "stable_charges": [4, 2, 1, 0], "further_charges_may_be_stable": true, "transition_levels": [{"charges": "+4/+2", "above_valence_band_eV": 0.32, "below_conduction_band_eV": 0.37}, {"charges": "+2/+1", "rests_on": "a hydrogen-like model with r²SCAN's band mass", "above_valence_band_eV": 0.69, "below_conduction_band_eV": 0.0, "kind": "shallow donor"}, {"charges": "+1/0", "rests_on": "a hydrogen-like model with r²SCAN's band mass", "above_valence_band_eV": 0.7, "below_conduction_band_eV": 0.0, "kind": "shallow donor"}], "formation_energy_with_fermi_level_at_valence_band_top_eV": {"+4": 0.36, "+3": 0.82, "+2": 1.01, "+1": 1.71, "0": 2.4}, "formation_energy_with_fermi_level_in_mid_gap_eV": 1.71, "growth_for_these_energies": {"favours_the_defect": "most", "chemical_potentials_from_elements_at_0_K_eV": {"Si": -0.1}, "in_equilibrium_with": ["elemental Sb", "solid Sb₂Te₃ from the Materials Project", "solid Bi₂Te₃ from the Materials Project", "solid BiSiTe₃ from OQMD"]}, "capture_of_a_carrier": {"check_of_the_relaxation_energy": {"method": "r²SCAN+rVV10 in VASP, on its own structures, corrected for each cell's size", "in_the_first_supercell_at_one_k_point_eV": 0.18, "in_120_atoms_with_four_k_points_eV": 0.17}, "charge_before": 3, "captures": "hole", "zero_phonon_line_eV": 0.45, "relaxation_energy_eV": 0.18, "mean_phonon_energy_meV": 15, "huang_rhys_factor": 12.1, "classical_barrier_to_nonradiative_capture_eV": 0.1, "emission_peak_if_radiative_eV": 0.27, "emission_width_at_300_K_eV": 0.23}}, "bader_charges": {"method": "Bader's partition of r²SCAN+rVV10's density in our DFT code, on VASP's structures and spins, in units of e. They are usually much smaller than formal charges.", "by_the_cell's_charge": {"+4": {"guest": 0.89, "nearest_neighbours": [{"element": "Te", "count": 4, "mean_charge": -0.42, "in_the_perfect_crystal": -0.4}]}, "+2": {"guest": 0.49, "nearest_neighbours": [{"element": "Te", "count": 6, "mean_charge": -0.4, "in_the_perfect_crystal": -0.39}]}}}, "second_code": {"method": "Our DFT code repeated the stable states in r²SCAN+rVV10 as single points on VASP's structures and spins, with its own PAW files and its own energies of the elements. It then searched each for a lower electronic state, with the spin free and the atoms held. The structures, the band edges, any change in a larger supercell and any hydrogen-like estimate are taken from the first calculation, so those aren't checked.", "levels_above_valence_band": {"(+4/+2)": {"VASP_eV": 0.32, "dft_eV": 0.35, "difference_as_percent_of_the_gap": 3.9}}, "formation_energy_from_the_elements_in_mid_gap": {"VASP_eV": 1.65, "dft_eV": 1.62, "difference_as_percent": -2.0}, "search_by_charge": {"+4": "It found no state more than 0.05 eV lower.", "+2": "It found no state more than 0.05 eV lower."}}}, "HSE06": {"method": {"name": "HSE06 supercell at one k-point, with the atoms relaxed from where r²SCAN+rVV10 left them after a search in PBEsol, and corrected for its size, with r²SCAN+rVV10's changes of energy in a larger supercell of 120 atoms at four k-points", "program": "Our DFT code, after the semilocal runs in VASP 6.6.1, with our own scripts for the search, the relaxations and the size correction", "known_error": "As it's run here, against 9 measured levels of interstitials (all in Si or Ge), this method was 0.13 eV off on average, or 12% of the gap (28% at worst), where guessing mid-gap is 26% off. Any that it didn't find in the gap (2) count as at its edge. That missed our pass mark, since it lacked over a fifth of the levels. It gave no value for 1 more. For impurities of all sorts it missed our pass mark in Ge, since it lacked over a fifth of the levels and it often mistook the change from one guest to another: 30 levels were 24% of the gap off on average, and mostly too high. The tests of the method as it's run here weren't blind: the calculation, and our rules for which values count, were refined after results on those cases had been seen, though nothing was fitted to them."}, "values": {"host_band_gap_eV": 0.72, "stable_charges": [4, 2, 1, 0], "further_charges_may_be_stable": true, "transition_levels": [{"charges": "+4/+2", "above_valence_band_eV": 0.4, "below_conduction_band_eV": 0.32}, {"charges": "+2/+1", "rests_on": "a hydrogen-like model with r²SCAN's band mass", "above_valence_band_eV": 0.72, "below_conduction_band_eV": 0.0, "kind": "shallow donor"}, {"charges": "+1/0", "rests_on": "a hydrogen-like model with r²SCAN's band mass", "above_valence_band_eV": 0.72, "below_conduction_band_eV": 0.0, "kind": "shallow donor"}]}}, "DD-RSH-CAM": {"method": {"name": "DD-RSH-CAM supercell at one k-point, with the atoms relaxed from where r²SCAN+rVV10 left them after a search in PBEsol, and corrected for its size, with r²SCAN+rVV10's changes of energy in a larger supercell of 120 atoms at four k-points", "program": "Our DFT code, after the semilocal runs in VASP 6.6.1, with our own scripts for the search, the relaxations and the size correction", "known_error": "As it's run here, against 9 measured levels of interstitials (all in Si or Ge), this method was 0.23 eV off on average, or 20% of the gap (54% at worst), and mostly too high, where guessing mid-gap is 26% off. Any that it didn't find in the gap (2) count as at its edge. That missed our pass mark, since it lacked over a fifth of the levels. It gave no value for 1 more. For impurities of all sorts it missed our pass mark in Ge, since it lacked over a fifth of the levels and it often mistook the change from one guest to another: 30 levels were 23% of the gap off on average, and mostly too high. The tests of the method as it's run here weren't blind: the calculation, and our rules for which values count, were refined after results on those cases had been seen, though nothing was fitted to them."}, "values": {"host_band_gap_eV": 0.56, "stable_charges": [4, 2, 1, 0], "further_charges_may_be_stable": true, "transition_levels": [{"charges": "+4/+2", "above_valence_band_eV": 0.18, "below_conduction_band_eV": 0.38}, {"charges": "+2/+1", "rests_on": "a hydrogen-like model with r²SCAN's band mass", "above_valence_band_eV": 0.56, "below_conduction_band_eV": 0.0, "kind": "shallow donor"}, {"charges": "+1/0", "rests_on": "a hydrogen-like model with r²SCAN's band mass", "above_valence_band_eV": 0.56, "below_conduction_band_eV": 0.0, "kind": "shallow donor"}]}}}, "formation_energy_from_the_elements_in_mid_gap": {"about": "The guest comes from its element at 0 K, and any atom that it replaces returns to its own, so no compound limits their chemical potentials. The Fermi level is in the middle of HSE06's gap, and each method has its own lowest charge there. The elements have r²SCAN's structures and magnetic orders in each method, but for weak moments and moves worth under 0.05 eV, and any change that r²SCAN found in a larger supercell is added in each. Unless it's noted otherwise, the r²SCAN and rev-vdW-DF2 values are VASP's, shifted by our DFT code's difference from it on single points in r²SCAN. The HSE06 value comes from the same code and supercells as its levels, with no dispersion forces. The rev-vdW-DF2 value comes from single points in VASP on r²SCAN's structures and spins, at each charge within 0.5 eV of the lowest in r²SCAN. HSE06's and rev-vdW-DF2's formation energies haven't been checked against measurements. The charge in mid-gap is +2 in r²SCAN+rVV10, +4 in HSE06, +2 in rev-vdW-DF2.", "r²SCAN+rVV10": {"program": "VASP, shifted towards our DFT code", "charge": 2, "energy_eV": 1.62}, "HSE06": {"program": "our DFT code", "charge": 4, "energy_eV": 1.43, "by_charge_with_fermi_level_at_valence_band_top_eV": {"+4": -0.01, "+2": 0.8}}, "rev-vdW-DF2": {"program": "VASP, shifted towards our DFT code", "charge": 2, "energy_eV": 1.41}, "agreement": {"on_the_sign": "they agree", "spread_eV": 0.21, "spread_as_percent_of_the_mean_size": 14}}, "explaining_quantities": {"about": "These are for the first supercell, and the charges that came out stable, except those whose energy is only an estimate. Each functional relaxes from the last one's structure, and stops once it's predicted to gain under 8 meV more (16 in r²SCAN, after its first step), so distances may be a few hundredths of an Å off its own minimum, or still the last one's. One k-point can split bonds that should be equal, by as much as 6% for a soft centre in a narrow gap, and so a splitting of that size doesn't show a real distortion. A guest's move off its site may be false too. Orbitals are Kohn–Sham ones at the supercell's one k-point, which misses the band edges, and count from that functional's own valence-band top with no correction for the cell's charge, so they aren't transition levels. The nearest atoms needn't all be bonded.", "host_band_edges_on_r²SCAN+rVV10's_structure_with_the_mean_potentials_aligned": {"r²SCAN+rVV10": {"valence_band_top_eV": 0.0, "conduction_band_bottom_eV": 0.53}, "HSE06": {"valence_band_top_eV": -0.16}}, "host_static_permittivity_in_r²SCAN_principal_values": [25.4, 127.7, 127.7], "r²SCAN+rVV10": {"moments_and_shares": "within VASP's atomic spheres", "by_charge": {"+4": {"nearest_atoms_Å": {"Te": [2.5, 2.54, 2.54, 2.55]}, "largest_move_of_a_host_atom_Å": 0.38, "the_cell's_moment_μB": 0, "highest_filled_orbital": {"eV": -0.43, "percent_on_the_guest": 0}, "lowest_empty_orbital": {"eV": 0.55, "percent_on_the_guest": 10}}, "+2": {"nearest_atoms_Å": {"Te": [2.84, 2.85, 2.85, 2.85, 2.9, 2.91], "Sb": [3.51, 3.51]}, "largest_move_of_a_host_atom_Å": 0.33, "the_cell's_moment_μB": 0, "highest_filled_orbital": {"eV": -0.15, "percent_on_the_guest": 8}, "lowest_empty_orbital": {"eV": 0.82, "percent_on_the_guest": 6}}}}, "HSE06": {"moments_and_shares": "Hirshfeld's and Voronoi's, in our DFT code", "by_charge": {"+4": {"nearest_atoms_Å": {"Te": [2.49, 2.52, 2.53, 2.53]}, "largest_move_of_a_host_atom_Å": 0.32, "the_cell's_moment_μB": 0, "highest_filled_orbital": {"eV": -0.41, "percent_on_the_guest": 0}, "lowest_empty_orbital": {"eV": 0.9, "percent_on_the_guest": 7}}, "+2": {"nearest_atoms_Å": {"Te": [2.85, 2.85, 2.86, 2.86, 2.89, 2.91], "Sb": [3.49, 3.5]}, "largest_move_of_a_host_atom_Å": 0.31, "the_cell's_moment_μB": 0, "highest_filled_orbital": {"eV": -0.09, "percent_on_the_guest": 7}, "lowest_empty_orbital": {"eV": 1.1, "percent_on_the_guest": 7}}}}, "DD-RSH-CAM": {"moments_and_shares": "Hirshfeld's and Voronoi's, in our DFT code", "by_charge": {"+4": {"nearest_atoms_Å": {"Te": [2.49, 2.53, 2.54, 2.54]}, "largest_move_of_a_host_atom_Å": 0.37, "the_cell's_moment_μB": 0, "highest_filled_orbital": {"eV": -0.45, "percent_on_the_guest": 0}, "lowest_empty_orbital": {"eV": 0.65, "percent_on_the_guest": 7}}, "+2": {"nearest_atoms_Å": {"Te": [2.84, 2.84, 2.85, 2.85, 2.89, 2.91], "Sb": [3.5, 3.5]}, "largest_move_of_a_host_atom_Å": 0.32, "the_cell's_moment_μB": 0, "highest_filled_orbital": {"eV": -0.18, "percent_on_the_guest": 6}, "lowest_empty_orbital": {"eV": 0.92, "percent_on_the_guest": 7}}}}}, "structure": {"host": {"relaxed_in": "r²SCAN+rVV10", "relaxed_by": "our DFT code", "cell": {"a": 8.738, "c": 31.27}, "sites": [["Bi", "18h", 0.1658, 0.8342, 0.7317], ["Sb", "6c", 0, 0, 0.3973], ["Te", "3a", 0, 0, 0], ["Te", "6c", 0, 0, 0.2124], ["Te", "9e", 0.5, 0, 0], ["Te", "18h", 0.162, 0.838, 0.5479]], "starting_structure": "an ordered model of a disordered alloy, made by putting other elements into a structure from the Materials Project or the Crystallography Open Database and relaxing it with the learned potential PET-OMat"}, "defect_in_r²SCAN+rVV10": {"supercell_vectors_Å": [[-4.369, -2.523, -10.423], [8.738, 5.045, -10.423], [0.0, -15.135, 0.0]], "the_16_nearest_atoms_from_the_guest_by_charge_Å": {"+4": [["Te", -0.03, -0.02, 2.5], ["Te", -2.11, -1.21, -0.73], ["Te", 2.11, -1.22, -0.73], ["Te", -0.01, 2.44, -0.73], ["Bi", 2.31, 1.34, -2.58], ["Bi", -2.29, 1.31, -2.61], ["Bi", -0.01, -2.64, -2.61], ["Te", 0.03, 0.02, -4.49], ["Bi", 2.34, 1.35, 4.01], ["Te", 2.21, -3.75, 2.17], ["Te", -2.14, 3.79, 2.17], ["Te", 4.37, -0.04, 2.15], ["Bi", -0.02, -2.76, 4.02], ["Te", 2.16, 3.81, 2.16], ["Bi", -2.4, 1.37, 4.02], ["Te", -4.4, -0.06, 2.19]], "+2": [["Te", -2.01, 1.23, -1.59], ["Te", -0.07, 2.35, 1.6], ["Te", 0.07, -2.37, -1.59], ["Te", 2.0, -1.25, 1.6], ["Te", 2.1, 1.21, -1.59], ["Te", -2.11, -1.23, 1.6], ["Sb", 0.05, 0.02, -3.51], ["Sb", -0.06, -0.04, 3.51], ["Te", 4.38, 2.52, 1.37], ["Te", -0.03, 5.04, -1.4], ["Te", -4.36, 2.53, 1.41], ["Te", 4.36, -2.55, -1.4], ["Te", -4.38, -2.54, -1.36], ["Te", 0.02, -5.06, 1.41], ["Bi", 2.25, 3.78, 3.18], ["Bi", 4.4, 0.04, 3.17]]}}}, "notes": {"on all the methods": ["Charges from +4 to 0 were calculated, in a supercell of 60 atoms whose images lie 11.6 Å apart. There, at one mean-value k-point, away from Γ, VASP relaxed 164 defect structures with PBEsol, and then, with r²SCAN+rVV10, the best at each charge that the defect held. A relaxation stops, often at its first step in the second functional, once it is predicted to gain under 4 meV more in the first or 8 meV in the second (16 after its first step), and that gain is counted. One that runs out of steps may have up to 50 meV left. The size correction (after Kumagai and Oba) uses a static permittivity of 25 to 128 by axis. Of the structures in PBEsol, 96 began from random places, at charges of +4, +3, +2 and 0, and two of these came to no usable end. An earlier best structure at each such charge was also relaxed further in PBEsol, towards a tolerance of 0.2 meV. Where PBEsol left other forms near the best there, the lowest few were relaxed in r²SCAN+rVV10 too. Last, ten in PBEsol began from the best structure of a nearby charge. That stage found no clearly lower state that is counted. Since the first supercell's size can decide between close structures, one more of them, at a charge of +4, was relaxed in r²SCAN+rVV10 in a larger one too. No clearly lower state came of that.", "Only its likeliest places and some random ones were calculated, so a lower one may have been missed.", "A guest that takes a host atom's site, and leaves that atom between the others, can count as this defect too, but the search often misses such forms. The values aren't compared with those of the two as separate defects, which may cost less.", "Only the nearest neighbours are listed, so longer bonds may be left out.", "Every value leaves out spin–orbit coupling, which in r²SCAN+rVV10 narrows the host's gap by 0.46 eV (84%).", "The host was relaxed with its symmetry kept. On a coarser k-mesh that both codes took, VASP's gap with the supercell's PAW files differs from our DFT code's in HSE06 by −0.063 eV (−9.0%), and in DD-RSH-CAM by −0.051 eV (−9.0%). The conduction-band bottom is set by our DFT code's gap, so depths below it from VASP's cells would change by as much against VASP's own.", "DD-RSH-CAM's share of exact exchange comes from the electronic permittivity in r²SCAN, and wasn't made self-consistent. Fitted to the screening in the random-phase approximation on r²SCAN's bands, its inverse range is 1.16 Å⁻¹.", "Spin–orbit coupling closes the host's gap in r²SCAN, or nearly does, and may invert its bands, so that gap's change may understate how far the edges move.", "The search can still miss a lower structure. In 91 settled defects of a random sample, twelve further random starting structures at each charge that they held lowered the least energy at some Fermi level by over 0.1 eV in 11, in r²SCAN's first supercell. The median of those falls was 0.4 eV (17% of the gap), and the largest 1.9 eV. Counting unstable charges too, 27 of 424 states fell by over 0.1 eV. This record's search had one more round than was tested there, and how often that still misses a structure wasn't measured.", "To scale any error here, 0.1 eV is 14% of this crystal's gap in HSE06. The tests and other runs of ours that the methods' notes cite mostly used earlier builds of the programs."], "on r²SCAN+rVV10": ["Aligned by the mean electrostatic potential, HSE06's valence-band top lies 0.16 eV below r²SCAN+rVV10's, and its conduction-band bottom level with r²SCAN+rVV10's, whose gap is 0.53 eV with the supercell's settings. Unless it is said below, a deep level stays put while those edges move, so its depth changes by that edge's shift.", "With r²SCAN+rVV10, VASP also relaxed the states that are stable or nearly so in a larger supercell, of 120 atoms whose images lie 16.9 Å apart, and corrected them likewise. That changed their energies by +0.07 eV at +4, −0.01 eV at +3, +0.09 eV at +2 and +0.01 eV at 0. In that cell they and the perfect crystal were last relaxed with four k-points in place of one, which by itself changed their energies by up to 0.04 eV. The results include those changes, while the structures and the relaxation that follows a capture are the first cell's. Any other charge takes the change of the nearest one that was repeated. Counting from the valence-band top, the first cell alone gave (+4/+2) at 0.31 eV; (+2/+1) shallow, under 0.01 eV from the conduction-band bottom by a hydrogen-like model; (+1/0) shallow, under 0.01 eV from the conduction-band bottom by a hydrogen-like model.", "The level (+4/+2) takes more than one electron at once (negative U), and there the charge +3 lies 0.13 eV higher. The level (+2/+1) is shallow: no deeper state of its electron was found by a search that began in PBEsol, and a hydrogen-like model with a calculated band mass of 0.19 free-electron masses binds it by under 0.01 eV. The level (+1/0) is shallow: no deeper state of its electron was found by a search that began in PBEsol, and a hydrogen-like model with a calculated band mass of 0.19 free-electron masses binds it by under 0.01 eV.", "At a charge of +2, it has 6 Te at 2.84 to 2.91 Å. At a charge of +4, it has 4 Te at 2.50 to 2.55 Å.", "At a charge of 0 it or the atoms near it can rearrange, but the best such structure that was found misses being stable by 0.00 eV where it comes nearest: it has 4 Te at 2.62 to 3.01 Å and 1 Sb at 2.71 Å, and one Te atom has moved 0.8 Å away from it.", "These energies put the crystal 1 meV per atom above its competing phases of other formulas, which is within the functional's error, so it is taken as level with them, which narrows the chemical potentials' range or fixes them. From its element at 0 K, whatever else that would form, it costs 0.10 eV less.", "At a charge of +3 the defect can capture a hole from the valence-band top, which frees 0.45 eV. The atoms then move, by 2.4 amu^½ Å in mass-weighted distance, and give 0.18 eV to phonons, so the emission peaks at 0.27 eV. Of that relaxation, 0.06 eV is the correction for the cell's size, mostly for the ions' polarisation beyond it. The motion and its forces are only those within the cell. By the forces that set off that motion, the phonons' mean energy is 15 meV, and so the Huang–Rhys factor is 12. That makes the band 0.12 eV wide at half its height in the cold, and 0.23 eV at 300 K. The two states' parabolas cross 0.10 eV up, which is the classical barrier to capture without light. Any error in HSE06's gap passes into these energies. This capture is at the level (+4/+3), 0.45 eV above the valence-band top and 0.25 eV below the conduction-band bottom. That isn't among the levels above, since the state at a charge of +3 misses being stable by 0.13 eV where it comes nearest. In that state, with one unpaired electron and 32% of the atoms' spin on one Si, two Sb and one Te, it has 4 Te at 2.52 to 2.61 Å. Stiff modes rule the phonons' mean energy, so the Huang–Rhys factor is a lower bound. In our tests of an earlier version of this method in GaN, emission peaks were 0.15 to 0.9 eV too low, or 4 to 26% of its gap.", "No run was made at a negative charge, since the search stops where PBEsol shows no level of the defect's own for more electrons, so such a state isn't ruled out.", "The chemical potentials rest on energies at 0 K in r²SCAN+rVV10, by our DFT code, of the elements, the host and any competing phases, each relaxed within its symmetry and searched for lower magnetic states in small cells. Those phases were picked from lists of known and predicted crystals by earlier calculations and learned potentials' estimates, so one may have been missed. Unmeasured cells that seem to be only the host with a little of the guest weren't counted.", "The potentials depend on a compound of which our lists have no measured structure. If it isn't really so stable, the defect would usually cost less."], "on HSE06": ["Our DFT code then relaxed the perfect cell and six of the defect's structures in HSE06, on the same lattice but without dispersion forces. The perfect cell's atoms moved by up to 0.04 Å, which gained 0.05 eV, and the defect's structures were given the same moves beforehand. The valence-band top and the gap of 0.72 eV are HSE06's by our DFT code for the crystal's own cell, whose atoms were relaxed likewise, but on a k-mesh and with its symmetry kept. That widened the gap by 0.02 eV.", "At each structure's end our DFT code searched for a lower electronic state, with the net spin free. The atoms were held in that search, so it can miss a state that is lower only once they have moved. For the states that count it found none more than 0.03 eV lower.", "With r²SCAN+rVV10, VASP also relaxed the states that are stable or nearly so in a larger supercell, of 120 atoms whose images lie 16.9 Å apart, and corrected them likewise. That changed their energies by +0.07 eV at +4, −0.01 eV at +3, +0.09 eV at +2 and +0.01 eV at 0. In that cell they and the perfect crystal were last relaxed with four k-points in place of one, which by itself changed their energies by up to 0.04 eV. HSE06 wasn't run in that cell, and its energies at those charges are given the same changes. Any other charge takes the change of the nearest one that was repeated.", "As the Fermi level rises through the gap, the defect's charge goes from +4 to +2, then +1, then 0. (+4/+2) lies 0.40 eV above the valence-band top and 0.32 eV below the conduction-band bottom. It takes more than one electron at once (negative U), and there the charge +3 lies 0.17 eV higher. (+2/+1) is shallow: no deeper state of its electron was found, and a hydrogen-like model with a calculated band mass of 0.19 free-electron masses binds it by under 0.01 eV. (+1/0) is shallow: no deeper state of its electron was found, and a hydrogen-like model with a calculated band mass of 0.19 free-electron masses binds it by under 0.01 eV. No negative state was found to be stable in the gap.", "Counting from the valence-band top, the study from r²SCAN+rVV10's energies, in HSE06's gap of 0.70 eV on r²SCAN's structure, has (+4/+2) at 0.32 eV; (+2/+1) shallow, under 0.01 eV from the conduction-band bottom by a hydrogen-like model; (+1/0) shallow, under 0.01 eV from the conduction-band bottom by a hydrogen-like model.", "At a charge of +2, it has 6 Te at 2.85 to 2.91 Å. At a charge of +4, it has 4 Te at 2.49 to 2.53 Å.", "At a charge of 0 it can rearrange, but the best such structure that was found misses being stable by 0.04 eV where it comes nearest: it has 4 Te at 2.61 to 3.03 Å and 1 Sb at 2.69 Å, and one Te atom has moved 0.8 Å away from it.", "The defect's own relaxation in HSE06 gained 0.05 eV at +4, 0.04 eV at +3, 0.01 eV at +2, 0.01 eV at +1 and 0.02 eV at 0.", "The following capture's numbers are only for information, and aren't settled, since one of its two states isn't counted as stable. At a charge of +3 the defect can capture an electron from the conduction-band bottom, which frees 0.49 eV. The atoms then rearrange, by 30.5 amu^½ Å in mass-weighted distance, and give 0.54 eV to phonons, which is more than that, so it gives off no light. Of that relaxation, 0.07 eV is the correction for the cell's size, mostly for the ions' polarisation beyond it. The motion and its forces are only those within the cell. An atom moves by 1.5 Å or more, even to the nearest copy of the final structure. Any error in HSE06's gap passes into these energies. So this capture's relaxation probably includes a step from one well to another, which one pair of parabolas doesn't describe, and no phonon energy, Huang–Rhys factor, barrier or width is given. This capture is at the level (+3/+2), 0.23 eV above the valence-band top and 0.49 eV below the conduction-band bottom. That isn't among the levels above, since the state at a charge of +3 misses being stable by 0.17 eV where it comes nearest. In that state, with one unpaired electron and 44% of the atoms' spin on one Si, three Sb and four Te, it has 4 Te at 2.51 to 2.59 Å.", "No run was made at a negative charge, since the search stops where PBEsol shows no level of the defect's own for more electrons, so such a state isn't ruled out.", "A shallow level's depth isn't the hybrid's own, since the model takes the mass and permittivity that the study in r²SCAN used."], "on DD-RSH-CAM": ["Our DFT code then relaxed the perfect cell and six of the defect's structures in DD-RSH-CAM, on the same lattice but without dispersion forces. The perfect cell's atoms moved by up to 0.02 Å, which gained 0.01 eV, and the defect's structures were given the same moves beforehand. The valence-band top and the gap of 0.56 eV are DD-RSH-CAM's by our DFT code for the crystal's own cell, whose atoms were relaxed likewise, but on a k-mesh and with its symmetry kept. That hardly changed the gap. DD-RSH-CAM's share of exact exchange falls from 100% at short range to 4% at long range, which is the inverse of the crystal's electronic permittivity, and is half way between at 0.4 Å.", "At each structure's end our DFT code searched for a lower electronic state, with the net spin free. The atoms were held in that search, so it can miss a state that is lower only once they have moved. For the states that count it found none more than 0.03 eV lower.", "With r²SCAN+rVV10, VASP also relaxed the states that are stable or nearly so in a larger supercell, of 120 atoms whose images lie 16.9 Å apart, and corrected them likewise. That changed their energies by +0.07 eV at +4, −0.01 eV at +3, +0.09 eV at +2 and +0.01 eV at 0. In that cell they and the perfect crystal were last relaxed with four k-points in place of one, which by itself changed their energies by up to 0.04 eV. DD-RSH-CAM wasn't run in that cell, and its energies at those charges are given the same changes. Any other charge takes the change of the nearest one that was repeated.", "As the Fermi level rises through the gap, the defect's charge goes from +4 to +2, then +1, then 0. (+4/+2) lies 0.18 eV above the valence-band top and 0.38 eV below the conduction-band bottom. It takes more than one electron at once (negative U), and there the charge +3 lies 0.17 eV higher. (+2/+1) is shallow: no deeper state of its electron was found, and a hydrogen-like model with a calculated band mass of 0.19 free-electron masses binds it by under 0.01 eV. (+1/0) is shallow: no deeper state of its electron was found, and a hydrogen-like model with a calculated band mass of 0.19 free-electron masses binds it by under 0.01 eV. No negative state was found to be stable in the gap.", "Counting from the valence-band top, the study from r²SCAN+rVV10's energies, in HSE06's gap of 0.7 eV, has (+4/+2) at 0.32 eV; (+2/+1) shallow, under 0.01 eV from the conduction-band bottom by a hydrogen-like model; (+1/0) shallow, under 0.01 eV from the conduction-band bottom by a hydrogen-like model. That puts (+4/+2) 0.38 eV below HSE06's conduction-band bottom.", "At a charge of +2, it has 6 Te at 2.84 to 2.91 Å. At a charge of +4, it has 4 Te at 2.49 to 2.54 Å.", "At a charge of 0 it can rearrange, but the best such structure that was found misses being stable by 0.11 eV where it comes nearest: it has 4 Te at 2.61 to 3.00 Å and 1 Sb at 2.70 Å, and one Te atom has moved 0.8 Å away from it.", "The defect's own relaxation in DD-RSH-CAM gained 0.02 eV at +4, 0.02 eV at +3, 0.01 eV at +2, 0.01 eV at +1 and 0.01 eV at 0.", "The following capture's numbers are only for information, and aren't settled, since one of its two states isn't counted as stable. At a charge of +3 the defect can capture a hole from the valence-band top, which frees 0.35 eV. The atoms then move, by 2.4 amu^½ Å in mass-weighted distance, and give 0.20 eV to phonons, so the emission peaks at 0.16 eV. Of that relaxation, 0.05 eV is the correction for the cell's size, mostly for the ions' polarisation beyond it. The motion and its forces are only those within the cell. By the forces that set off that motion, the phonons' mean energy is 15 meV, and so the Huang–Rhys factor is 13. That makes the band 0.13 eV wide at half its height in the cold, and 0.24 eV at 300 K. The two states' parabolas cross 0.03 eV up, which is the classical barrier to capture without light. Any error in DD-RSH-CAM's gap passes into these energies. This capture is at the level (+4/+3), 0.35 eV above the valence-band top and 0.21 eV below the conduction-band bottom. That isn't among the levels above, since the state at a charge of +3 misses being stable by 0.17 eV where it comes nearest. In that state, with one unpaired electron and 44% of the atoms' spin on one Si, three Sb and four Te, it has 4 Te at 2.52 to 2.60 Å.", "No run was made at a negative charge, since the search stops where PBEsol shows no level of the defect's own for more electrons, so such a state isn't ruled out. That near the valence-band top, and at so high a charge, (+4/+2) may not lie in the gap at all, given the error of the correction for the cell's size.", "A shallow level's depth isn't the hybrid's own, since the model takes the mass and permittivity that the study in r²SCAN used."]}, "run_times": ["HSE06 single point, with a search for lower states, in our DFT code (60 atoms): 19 s on one H200.", "HSE06 relaxation, with a search for lower states, in our DFT code (60 atoms): 14 s on one H100.", "HSE06 band edges of the host in our DFT code (20 atoms): 23 s on 16 vCPUs (AMD EPYC).", "HSE06 relaxation of the host's own cell in our DFT code (20 atoms): 63 s on 8 vCPUs (AMD EPYC).", "HSE06 band edges of the host in our DFT code (20 atoms): 155 s on 8 vCPUs (Intel Xeon).", "HSE06 relaxation, with a search for lower states, in our DFT code, 7 runs (61 atoms): 372 to 1,455 s each on 8 vCPUs (AMD EPYC, Intel Xeon).", "DD-RSH-CAM single point, with a search for lower states, in our DFT code, 2 runs (60 to 61 atoms): 228 to 322 s each on 8 vCPUs (AMD EPYC).", "DD-RSH-CAM relaxation, with a search for lower states, in our DFT code, 7 runs (60 to 61 atoms): 309 to 1,270 s each on 8 vCPUs (AMD EPYC, Intel Xeon).", "DD-RSH-CAM band edges of the host in our DFT code (20 atoms): 44 s on 16 vCPUs (AMD EPYC).", "DD-RSH-CAM relaxation of the host's own cell in our DFT code (20 atoms): 223 s on 8 vCPUs (Intel Xeon).", "DD-RSH-CAM band edges of the host in our DFT code (20 atoms): 134 s on 8 vCPUs (Intel Xeon).", "HSE06 single point, with a search for lower states, in our DFT code (61 atoms): 191 s on 8 vCPUs (AMD EPYC).", "HSE06 single point of a reference in our DFT code (2 atoms): 7 s on 8 vCPUs (AMD EPYC).", "r²SCAN+rVV10 single point, with a search for lower states, in our DFT code, 3 runs (60 to 61 atoms): 59 to 145 s each on 8 vCPUs (AMD EPYC, Intel Xeon).", "r²SCAN+rVV10 single point of a reference in our DFT code (2 atoms): 7 s on 8 vCPUs (Intel Xeon)."]}